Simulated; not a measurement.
{"formula": "Ca6Ag5", "space_group": "Immm", "property": "electric field gradients and quadrupole couplings", "method": {"name": "r²SCAN", "program": "dft", "known_error": "In our tests on 74 crystals, 83 quadrupole couplings of various elements lay typically 10% from the measured ones, and within 25% four times in five, though small ones can be far off."}, "notes": ["The gradients are for atoms at rest. Vzz is the tensor's principal value of largest size. A coupling is the size of eQVzz/h, for the isotope's tabulated quadrupole moment Q (Stone, IAEA, INDC(NDS)-0833, 2021). A site's number counts its element's sites in the structure's order."], "caution": "Some of these results are doubtful; see the notes after them.", "structure": {"cell": {"a": 5.239, "b": 7.336, "c": 15.543}, "sites": [["Ca", "4g", 0, 0.2491, 0], ["Ca", "8l", 0, 0.2499, 0.3335], ["Ag", "2b", 0, 0.5, 0.5], ["Ag", "4i", 0, 0, 0.1666], ["Ag", "4j", 0.5, 0, 0.3307]], "relaxed_in": "r²SCAN", "starting_structure": "a calculated one from the Alexandria database"}, "values": {"sites": {"Ca1": {"Vzz_1e21_V_per_m2": -1.28, "asymmetry": 0.79, "Vzz_axis": "along c", "isotope": "43Ca", "quadrupole_coupling_size_MHz": 1.27, "highest_NQR_line_MHz": 0.253}, "Ca2": {"Vzz_1e21_V_per_m2": 1.38, "asymmetry": 0.03, "Vzz_axis": "towards a neighbouring Ag", "isotope": "43Ca", "quadrupole_coupling_size_MHz": 1.36, "highest_NQR_line_MHz": 0.292}, "Ag1": {"Vzz_1e21_V_per_m2": 4.43, "asymmetry": 0.5}, "Ag2": {"Vzz_1e21_V_per_m2": -0.81, "asymmetry": 0.01}, "Ag3": {"Vzz_1e21_V_per_m2": -1.61, "asymmetry": 0.37}}}, "ground_state": {"method": "r²SCAN", "program": "dft", "energy_above_hull_meV_per_atom": 52, "magnetic_order": "none"}, "notes_on_the_results": {"notes": ["At Ag1, Ag2 and Ag3, a coarser mesh of k-points may change the gradient by up to a quarter, or by 0.04 × 10²¹ V/m² where it is small."]}, "run_times": {"this_property": ["r²SCAN single point with electric field gradients, 2 runs (11 atoms): 13 s (320 k-points) and 18 s (576 k-points) on 16 vCPUs (AMD EPYC)."]}}